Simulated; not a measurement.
{"formula": "Na2HgMnI6", "space_group": "R3", "property": "effective masses", "method": {"name": "r²SCAN+U+rVV10 without spin–orbit coupling or phonons, as the bare bands' conductivity masses, averaged over each edge's carriers at 300 K", "program": "The DFT code and BoltzTraP2 26.3.1"}, "notes": ["A carrier's mass is the harmonic mean over directions.", "The distance to the next band is the least at one k-point, among the states within 0.1 eV of the edge.", "The masses are averaged over magnetic domains.", "Spin–orbit coupling on its heavy atoms can change the masses markedly.", "The moments are held in their order, which a real crystal may have lost at 300 K. Another order, even of nearly the same energy, can halve or double a heavy mass.", "Values are capped at 50 mₑ. A heavier mass is only rough, and the interpolation's noise can make it far too light.", "These masses can depend strongly on the U, and with the same U two codes differed by a quarter in one of our tests. Real carriers in such a crystal may hop as small polarons, which are left out.", "The remaining notes are on the crystal's structure and ground state.", "In our tests on five chlorides and bromides, the gap in r²SCAN with a U was up to 1.5 eV too narrow.", "With spin–orbit coupling a gap in r²SCAN+U+rVV10 is usually too narrow, so it needn't be nearer the real one than the gap without.", "r²SCAN+U+rVV10 can choose the wrong magnetic order, or give one to a crystal that really has none."], "caution": "Some of these results are doubtful; see the notes after them.", "structure": {"cell": {"a": 7.498, "c": 22.037}, "sites": [["Na", "3a", 0, 0, 0], ["Na", "3a", 0, 0, 0.4952], ["Hg", "3a", 0, 0, 0.1662], ["Mn", "3a", 0, 0, 0.8282], ["I", "9b", 0.0073, 0.6849, 0.9076], ["I", "9b", 0.0104, 0.354, 0.4182]], "relaxed_in": "r²SCAN+U+rVV10 (U = 1.7 eV on Mn)", "starting_structure": "a calculated one from the Alexandria database"}, "values": {"electron_mass_mₑ": 3.6, "electron_masses_by_direction_mₑ": {"in the ab plane": 2.5, "along c": "over 50"}, "electron_density_of_states_mass_mₑ": 7.6, "effective_density_of_conduction_states_at_300_K_per_cm3": 5.2e+20, "distance_to_the_next_conduction_band_of_its_spin_eV": 0.01, "hole_mass_mₑ": 3.1, "hole_masses_by_direction_mₑ": {"in the ab plane": 2.3, "along c": 15}, "hole_density_of_states_mass_mₑ": 7.5, "effective_density_of_valence_states_at_300_K_per_cm3": 5.2e+20, "distance_to_the_next_valence_band_of_its_spin_eV": 0.0}, "ground_state": {"method": "r²SCAN+U+rVV10", "program": "dft", "energy_above_hull_meV_per_atom": 46, "magnetic_order": "antiferromagnetic"}, "notes_on_the_results": {"notes": ["Electrons: 2.46 mₑ in the ab plane and 57 along c, with a harmonic mean of 3.61. Their density-of-states mass, with all bands and valleys, is 7.57 mₑ. At the edge's own wavevector, the next band of its spin lies 0.14 eV higher. Among the states within 0.1 eV of the edge, that vertical distance falls to about 0.01 eV.", "The magnetic cell is twice as large as the crystal's primitive cell. That folds the bands, so the next band can be the same one, brought from another wavevector.", "A check of the slopes at some points suggests that the interpolation makes the holes about 10% too heavy.", "The remaining notes are on the crystal's structure and ground state.", "The spins lie 7.5 Å or more apart and hardly couple, so they would be paramagnetic at all but the lowest temperatures.", "The ground state's band edges weren't searched for again with spin–orbit coupling, so its gap with that may be too wide."], "on_the_method": {"known_error": "We have no test on magnets or on bands as narrow as its electrons' and holes', whose masses depend strongly on the functional and the U, and whose real carriers often hop as small polarons."}}, "run_times": {"this_property": ["r²SCAN+U+rVV10 single point with band energies, 7 runs (20 atoms, 64 k-points, spin-polarised): from 43 s (bands at 28 k-points) to 5.7 min (bands at 272 k-points) on 16 vCPUs, summing to 19 min.", "BoltzTraP2, band interpolation and Boltzmann transport (20 atoms, 22 bands, 580 irreducible k-points): 21 s on 4 vCPUs (AMD EPYC).", "Together these used 5.1 vCPU-hours."]}}